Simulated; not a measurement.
{"stack_from_the_bottom_up": "ZrSi2(001) | 7 atomic planes of N-terminated TiN(111) | ZrSi2(001)", "subject": "The electrical resistance and the adhesion of a thin crystalline layer between two conductors, as at the floor of a via in a chip's wiring.", "series": ["Conductors on both sides of 7 atomic planes of N-terminated TiN(111) (what changes is the conductor, and with it the match of the lattices)", "Liners between two crystals of ZrSi2(001) (what changes is the liner, which is one sheet, a film of about 1 nm, or a few such films)"], "method": {"structure": "Plane-wave PAW r²SCAN in our DFT code, at 0 K, with a smooth cutoff centred on 510 eV and no spin–orbit coupling. The slab has 273 atoms and 112 Å², with vacuum beyond it and a dipole correction. Its crystals share one plane lattice, at which each bulk was relaxed along the normal. Each lead's outer planes keep that bulk's spacing, and the upper ones move as one block. The rest was relaxed with 8 k-points in the plane and 0.2 eV of Gaussian smearing, without spin.", "search": "The learned potentials PET-MAD-XS and PET-MAD proposed forms, in 1,080 relaxations and short anneals. Those varied each crystal's translation and twin, and the number of each lead's atoms at its face (by whole formula units), which come from or go to its bulk. The first, independent searches ended 0.00 and 0.14 J/m² over PET-MAD's lowest, and others went on from their forms, so a lower one may well exist. r²SCAN relaxed 8 forms, and the lowest that kept both leads' crystals whole is given, whose start PET-MAD had put 0.01 J/m² over its own. The faces, their terminations and orientation, and the repeat were chosen, and not searched. The interfaces were kept sharp, so mixing and reaction weren't tried.", "resistance": "Landauer transmission at zero bias between two semi-infinite perfect crystals, from plane-wave PAW DFT in our DFT code, in r²SCAN, PBEsol and LAK (the meta-GGA of Lebeda, Aschebrock and Kümmel), all on one structure. The junction's potential comes from a slab of 393 atoms, with about 15 Å or more of each crystal, k-points that span 38 Å or more, a Gaussian smearing of 0.1 eV and no search for lower electronic states. Each crystal's potential comes from a bulk run of its own. The plane waves fade out smoothly around 510 eV in r²SCAN, 480 eV in PBEsol and 570 eV in LAK. The conductance per area, G, is averaged over the electrons' energies at 300 K, with the atoms at rest, and is summed over 398 inequivalent k-points in r²SCAN, which the program refined. With G₁ and G₂ the perfect crystals' ballistic conductances, the specific resistance is 1/G − (1/G₁ + 1/G₂)/2, a formula that takes the arriving electrons' directions to be randomised. 1 fΩ m² is 10⁻¹⁵ Ω m².", "adhesion": "The work of adhesion parts two materials. A bare lead is left with a perfect, pure face, for which any atoms come from or go to its bulk, and a film stays on its other side. The stack has the same layers from both ends, so only its upper side was parted. Each half keeps the stack's plane lattice, and was shaken and relaxed by r²SCAN, with no search for reconstructions. The energies are single points with 16 k-points and 0.15 eV of smearing, extrapolated to none, each with a search for lower electronic states, which tries other magnetic orders in r²SCAN only. PBEsol and RPBE use r²SCAN's structures, scaled evenly to their own mean volume of the two leads."}, "checks_and_errors": {"resistance": "This method missed its lab check. On sharp joins of 27 pairs of elemental metals, the main method differed from the resistances measured in cold, mostly sputtered multilayers by a factor of 1.8 on average, with 16 too high, and several off by over threefold. A magnet counted by a quarter of the sum of its two spins' resistances. Without the 4 pairs that mix most in those samples the mean factor was 1.6. Where two pairs' measurements differ by over 75%, it ordered them rightly 83% of the time. Through a layer of h-BN it was many orders of magnitude under the one measurement, whose transferred sheet may not have been in clean contact. We found no usable measurement for a conducting liner, a residue or a compound's join. As a second code, SIESTA with TBtrans repeated 88 of our smaller junctions in PBEsol, on the same structures and by the same formula. Of those, 53 had a liner or residue, and 81 were drawn at random. It gave no result on 2 more. It hadn't finished 2 more. Our DFT code's whole resistance differed from SIESTA's by a median 1.9%, and by at most 17%.", "adhesion": "Works of adhesion missed our lab check, on 12 similar pairs, nearly all with Cu. Clean cells at 0 K differed from the measurements, most of which were made hot, by 99% of their size on average (10 too high).", "our_tests_of_these_stacks": "In 12 stacks, longer leads with refined k-points moved the resistance by under 4%, but by 9% through graphene. In eight, denser k-points moved the work by under 1%. Relaxing 4 Å more of each lead moved the work by up to 3%, and the resistance by up to 4% in six joins and by 5, 9 and 21% through three crystalline films. In 11 such stacks drawn at random, a search of twice the effort from another seed found a form over 0.01 J/m² lower once, by 0.08 J/m². The match matters more: Mo(001) | TiN(001) | Mo(001) had about three times the resistance and twice the adhesion with Mo[100] along TiN[110], atom for atom, as with their cube axes aligned, at 8:9 cells. ", "limits": "The film has no vacancies or grain boundaries, and its atoms are at rest, so it lacks a real film's own resistivity, and its resistance needn't rise with its thickness. A real liner is often amorphous, off its formula or oxidised. A small repeat has no widely spaced misfit dislocations, and fixes the crystals' orientation and strain."}, "layers_in_r²SCAN": {"lower ZrSi2": {"crystal": "C49", "surface_cells": 4, "principal_strains_in_the_plane_percent": [2.0, 0.0], "strain_along_the_normal_percent": -0.5}, "TiN": {"crystal": "rock salt", "surface_cells": 15, "principal_strains_in_the_plane_percent": [-0.1, -3.8], "height_from_its_lowest_atom_to_its_highest_A": 7.63, "mean_and_largest_distance_of_an_atom_from_its_crystal's_site_A": [0.08, 0.22], "least_angle_between_its_closest_rows_of_metal_or_Si_atoms_and_those_of_the_crystal_below_deg": 5}, "upper ZrSi2": {"crystal": "C49", "surface_cells": 4, "principal_strains_in_the_plane_percent": [2.0, 0.0], "strain_along_the_normal_percent": -0.5, "least_angle_between_its_closest_rows_of_metal_or_Si_atoms_and_those_of_the_crystal_below_deg": 5}, "atoms_added_to_the_lower_and_the_upper_lead's_perfect_face": [0, 0]}, "resistance": {"by_method": {"r²SCAN": {"specific_resistance_fOhm_m2": 8.38, "conductance_per_fOhm_m2": 0.09073, "perfect_crystal's_ballistic_conductance_per_fOhm_m2": 0.379, "percent_of_channels_reflected": 76.1, "program's_estimate_of_the_k_sum's_error_in_the_conductance_percent": 0.9}, "PBEsol": {"specific_resistance_fOhm_m2": 7.98, "conductance_per_fOhm_m2": 0.09484, "perfect_crystal's_ballistic_conductance_per_fOhm_m2": 0.389, "percent_of_channels_reflected": 75.6, "program's_estimate_of_the_k_sum's_error_in_the_conductance_percent": 0.9}, "LAK": {"specific_resistance_fOhm_m2": 8.52, "conductance_per_fOhm_m2": 0.08962, "perfect_crystal's_ballistic_conductance_per_fOhm_m2": 0.379, "percent_of_channels_reflected": 76.4, "program's_estimate_of_the_k_sum's_error_in_the_conductance_percent": 0.9}}, "range_across_methods_as_percent_of_their_mean": 6.6, "what_it_adds_to_a_via_of_10_by_10_nm_in_r²SCAN_ohm": 83.8}, "adhesion": {"TiN | upper ZrSi2": {"work_of_adhesion_J_m2": {"r²SCAN": 2.76, "PBEsol": 3.46, "RPBE": 2.15}, "work_functions_of_the_parted_faces_in_r²SCAN_eV": {"lower half": 7.17, "upper half": 4.4}}}, "other_low_forms": [{"r²SCAN_energy_over_the_given_form_J_m2": 0.021, "r²SCAN_specific_resistance_fOhm_m2": 8.35, "doubts": ["Some of these results are doubtful; see the notes after them."], "notes_on_the_results": {"doubts": ["In r²SCAN: a crystal's potential in the slab strays from its bulk's by over 0.15 eV somewhere, so the slab may be too short."]}}], "with_copper_for_comparison": {"Cu(111) | 7 atomic planes of N-terminated TiN(111) | Cu(111)": {"specific_resistance_fOhm_m2": {"r²SCAN": 2.62, "PBEsol": 2.2, "LAK": 2.89}, "work_of_adhesion_J_m2": {"r²SCAN": 1.85, "PBEsol": 2.19, "RPBE": 0.94}}}, "bonds_and_charges_in_r²SCAN": {"lower ZrSi2 | TiN": {"spacing_of_the_two_first_layers_A": 1.34, "their_ranges_of_heights_A": [0.91, 0.31], "pairs_of_the_two_materials": {"Si-N": {"shortest_A": 1.76, "within_2.18_A": {"per_nm2": 16.1, "mean_A": 1.84}}, "Si-Ti": {"shortest_A": 2.68, "within_3.07_A": {"per_nm2": 13.4, "mean_A": 2.81}}, "Zr-N": {"shortest_A": 2.14, "within_2.59_A": {"per_nm2": 7.2, "mean_A": 2.25}}, "Zr-Ti": {"shortest_A": 3.03, "within_3.48_A": {"per_nm2": 8.0, "mean_A": 3.21}}}, "atoms_at_the_interface": {"lower ZrSi2": {"Si": {"atoms": 8, "mean_bader_charge_e": 1.22}, "Zr": {"atoms": 4, "mean_bader_charge_e": 1.74}}, "TiN": {"N": {"atoms": 15, "mean_bader_charge_e": -1.97}}}}, "TiN | upper ZrSi2": {"spacing_of_the_two_first_layers_A": 1.34, "their_ranges_of_heights_A": [0.22, 0.9], "pairs_of_the_two_materials": {"N-Si": {"shortest_A": 1.78, "within_2.18_A": {"per_nm2": 16.1, "mean_A": 1.83}}, "N-Zr": {"shortest_A": 2.15, "within_2.59_A": {"per_nm2": 8.9, "mean_A": 2.31}}, "Ti-Si": {"shortest_A": 2.69, "within_3.07_A": {"per_nm2": 13.4, "mean_A": 2.8}}, "Ti-Zr": {"shortest_A": 3.02, "within_3.48_A": {"per_nm2": 7.2, "mean_A": 3.15}}}, "atoms_at_the_interface": {"TiN": {"N": {"atoms": 15, "mean_bader_charge_e": -1.97}}, "upper ZrSi2": {"Si": {"atoms": 8, "mean_bader_charge_e": 1.22}, "Zr": {"atoms": 4, "mean_bader_charge_e": 1.74}}}}, "the leads' deeper relaxed planes": {"lower ZrSi2": {"Si": {"atoms": 24, "mean_bader_charge_e": -0.78}, "Zr": {"atoms": 12, "mean_bader_charge_e": 1.46}}, "upper ZrSi2": {"Si": {"atoms": 24, "mean_bader_charge_e": -0.78}, "Zr": {"atoms": 12, "mean_bader_charge_e": 1.46}}}, "net_bader_charge_e_per_nm2": {"lower ZrSi2": 14.0, "TiN": -28.0, "upper ZrSi2": 14.0}}, "notes": ["In r²SCAN, PBEsol and LAK: a crystal's potential in the slab strays from its bulk's by over 0.15 eV somewhere, so the slab may be too short."], "structure": {"about": "The relaxed slab. Its first 36 atoms and its next 36 are perfect crystal, which the lower and the upper lead continue.", "cell_A": [[7.7447, 0.0, 0.0], [3.3104, 14.4426, 0.0], [0.0, 0.0, 46.0]], "atoms_A": [["Si", 5.685, 0.471, 10.149], ["Si", 8.168, 11.303, 10.149], ["Si", 7.34, 7.692, 10.149], ["Si", 6.513, 4.081, 10.149], ["Si", 1.277, 1.559, 10.149], ["Si", 3.76, 12.391, 10.149], ["Si", 2.932, 8.78, 10.149], ["Si", 2.105, 5.17, 10.149], ["Zr", 4.001, 2.787, 10.149], ["Zr", 6.484, 13.619, 10.149], ["Zr", 5.656, 10.008, 10.149], ["Zr", 4.829, 6.398, 10.149], ["Si", 6.11, 2.266, 8.324], ["Si", 8.593, 13.098, 8.324], ["Si", 7.765, 9.488, 8.324], ["Si", 6.938, 5.877, 8.324], ["Si", 2.773, 1.178, 8.324], ["Si", 5.256, 12.01, 8.324], ["Si", 4.428, 8.4, 8.324], ["Si", 3.601, 4.789, 8.324], ["Zr", 3.36, 14.393, 8.324], ["Zr", 2.532, 10.782, 8.324], ["Zr", 1.704, 7.172, 8.324], ["Zr", 0.877, 3.561, 8.324], ["Si", 5.685, 0.471, 6.5], ["Si", 8.168, 11.303, 6.5], ["Si", 7.34, 7.692, 6.5], ["Si", 6.513, 4.081, 6.5], ["Si", 1.277, 1.559, 6.5], ["Si", 3.76, 12.391, 6.5], ["Si", 2.932, 8.78, 6.5], ["Si", 2.105, 5.17, 6.5], ["Zr", 4.001, 2.787, 6.5], ["Zr", 6.484, 13.619, 6.5], ["Zr", 5.656, 10.008, 6.5], ["Zr", 4.829, 6.398, 6.5], ["Zr", 8.388, 6.986, 35.268], ["Zr", 7.561, 3.375, 35.268], ["Zr", 10.043, 14.207, 35.268], ["Zr", 9.216, 10.597, 35.268], ["Si", 3.368, 8.214, 35.268], ["Si", 2.54, 4.604, 35.268], ["Si", 1.712, 0.993, 35.268], ["Si", 4.195, 11.825, 35.268], ["Si", 6.704, 9.302, 35.268], ["Si", 5.877, 5.692, 35.268], ["Si", 5.049, 2.081, 35.268], ["Si", 7.532, 12.913, 35.268], ["Zr", 4.596, 9.823, 37.093], ["Zr", 3.768, 6.212, 37.093], ["Zr", 2.94, 2.602, 37.093], ["Zr", 5.423, 13.434, 37.093], ["Si", 9.616, 8.595, 37.093], ["Si", 8.789, 4.984, 37.093], ["Si", 7.961, 1.374, 37.093], ["Si", 10.444, 12.205, 37.093], ["Si", 6.28, 7.507, 37.093], ["Si", 5.452, 3.896, 37.093], ["Si", 4.624, 0.285, 37.093], ["Si", 7.107, 11.117, 37.093], ["Zr", 8.388, 6.986, 38.917], ["Zr", 7.561, 3.375, 38.917], ["Zr", 10.043, 14.207, 38.917], ["Zr", 9.216, 10.597, 38.917], ["Si", 3.368, 8.214, 38.917], ["Si", 2.54, 4.604, 38.917], ["Si", 1.712, 0.993, 38.917], ["Si", 4.195, 11.825, 38.917], ["Si", 6.704, 9.302, 38.917], ["Si", 5.877, 5.692, 38.917], ["Si", 5.049, 2.081, 38.917], ["Si", 7.532, 12.913, 38.917], ["N", 0.486, 2.041, 18.974], ["N", 5.317, 1.103, 18.951], ["N", 2.362, 0.154, 19.037], ["N", 3.117, 13.606, 19.015], ["N", 7.947, 12.566, 18.952], ["N", 5.031, 11.726, 18.87], ["N", 10.089, 10.901, 18.954], ["N", 7.429, 9.913, 18.92], ["N", 4.544, 8.778, 18.986], ["N", 9.461, 7.724, 19.177], ["N", 6.699, 6.883, 18.937], ["N", 3.695, 5.915, 19.065], ["N", 1.165, 4.965, 18.988], ["N", 6.006, 3.962, 18.981], ["N", 3.0, 3.045, 19.102], ["Ti", 2.074, 1.71, 20.336], ["Ti", 6.916, 0.81, 20.271], ["Ti", 7.462, 14.279, 20.184], ["Ti", 4.683, 13.27, 20.347], ["Ti", 9.571, 12.428, 20.286], ["Ti", 6.755, 11.394, 20.232], ["Ti", 3.99, 10.389, 20.189], ["Ti", 8.978, 9.365, 20.187], ["Ti", 6.204, 8.505, 20.185], ["Ti", 3.475, 7.636, 20.188], ["Ti", 8.247, 6.532, 20.306], ["Ti", 5.498, 5.614, 20.15], ["Ti", 2.734, 4.644, 20.366], ["Ti", 7.57, 3.663, 20.299], ["Ti", 4.838, 2.711, 20.195], ["N", 1.527, 3.358, 21.502], ["N", 6.458, 2.398, 21.477], ["N", 3.704, 1.434, 21.479], ["N", 0.855, 0.47, 21.491], ["N", 9.106, 13.977, 21.478], ["N", 6.354, 12.986, 21.464], ["N", 3.495, 12.016, 21.469], ["N", 8.456, 11.066, 21.435], ["N", 5.673, 10.099, 21.424], ["N", 2.854, 9.14, 21.446], ["N", 7.828, 8.186, 21.451], ["N", 5.033, 7.207, 21.44], ["N", 2.196, 6.235, 21.519], ["N", 7.122, 5.265, 21.48], ["N", 4.373, 4.323, 21.47], ["Ti", 3.18, 3.032, 22.732], ["Ti", 8.117, 2.087, 22.726], ["Ti", 5.33, 1.111, 22.705], ["Ti", 2.533, 0.12, 22.688], ["Ti", 10.773, 13.645, 22.722], ["Ti", 7.968, 12.675, 22.727], ["Ti", 5.181, 11.701, 22.668], ["Ti", 10.132, 10.755, 22.692], ["Ti", 7.335, 9.773, 22.739], ["Ti", 4.538, 8.855, 22.629], ["Ti", 9.466, 7.847, 22.709], ["Ti", 6.672, 6.915, 22.661], ["Ti", 3.859, 5.932, 22.717], ["Ti", 8.782, 4.947, 22.787], ["Ti", 5.986, 4.022, 22.699], ["N", 2.733, 4.648, 23.958], ["N", 7.614, 3.674, 23.973], ["N", 4.846, 2.726, 23.988], ["N", 2.046, 1.763, 23.938], ["N", 6.948, 0.816, 23.972], ["N", 7.514, 14.264, 23.955], ["N", 4.697, 13.327, 23.934], ["N", 9.597, 12.357, 23.956], ["N", 6.847, 11.391, 23.946], ["N", 4.038, 10.41, 23.922], ["N", 8.946, 9.473, 23.941], ["N", 6.205, 8.524, 23.921], ["N", 3.386, 7.535, 23.927], ["N", 8.321, 6.595, 23.969], ["N", 5.506, 5.627, 23.942], ["Ti", 4.276, 4.234, 25.269], ["Ti", 1.527, 3.474, 25.203], ["Ti", 6.502, 2.438, 25.258], ["Ti", 3.735, 1.392, 25.139], ["Ti", 0.847, 0.559, 25.113], ["Ti", 9.152, 13.962, 25.252], ["Ti", 6.398, 12.992, 25.135], ["Ti", 3.507, 12.046, 25.062], ["Ti", 8.482, 11.068, 25.24], ["Ti", 5.747, 10.126, 25.134], ["Ti", 2.805, 9.108, 25.083], ["Ti", 7.839, 8.172, 25.245], ["Ti", 5.101, 7.285, 25.082], ["Ti", 2.176, 6.167, 25.233], ["Ti", 7.165, 5.306, 25.151], ["N", 3.976, 6.063, 26.401], ["N", 8.743, 5.008, 26.425], ["N", 5.963, 4.17, 26.464], ["N", 3.138, 2.943, 26.282], ["N", 0.548, 2.078, 26.444], ["N", 5.353, 1.148, 26.498], ["N", 2.444, 0.198, 26.448], ["N", 3.226, 13.619, 26.332], ["N", 7.96, 12.689, 26.436], ["N", 5.075, 11.717, 26.448], ["N", 2.558, 10.752, 26.325], ["N", 7.329, 9.801, 26.485], ["N", 4.413, 8.821, 26.411], ["N", 1.88, 7.844, 26.462], ["N", 6.581, 6.83, 26.448], ["Si", 7.605, 12.865, 28.181], ["Si", 5.077, 1.941, 28.115], ["Si", 5.489, 5.671, 27.372], ["Si", 6.718, 9.395, 28.149], ["Si", 4.121, 10.4, 27.279], ["Si", 4.816, 13.305, 27.291], ["Si", 2.202, 1.821, 27.303], ["Si", 3.436, 7.539, 27.351], ["Zr", 9.137, 10.511, 28.131], ["Zr", 10.035, 14.309, 28.137], ["Zr", 7.589, 3.499, 27.928], ["Zr", 8.305, 6.815, 27.905], ["Si", 7.084, 11.126, 29.843], ["Si", 4.609, 0.266, 29.836], ["Si", 5.447, 3.884, 29.761], ["Si", 6.284, 7.544, 29.791], ["Si", 2.824, 12.168, 29.704], ["Si", 0.376, 1.385, 29.729], ["Si", 1.326, 4.927, 29.654], ["Si", 1.964, 8.493, 29.71], ["Zr", 5.394, 13.449, 29.89], ["Zr", 2.95, 2.592, 29.802], ["Zr", 3.828, 6.226, 29.772], ["Zr", 4.55, 9.833, 29.852], ["Si", 7.556, 12.901, 31.651], ["Si", 5.074, 2.106, 31.596], ["Si", 5.897, 5.692, 31.58], ["Si", 6.713, 9.261, 31.604], ["Si", 4.153, 11.83, 31.619], ["Si", 1.692, 1.021, 31.625], ["Si", 2.543, 4.621, 31.607], ["Si", 3.346, 8.193, 31.595], ["Zr", 9.251, 10.573, 31.605], ["Zr", 10.088, 14.203, 31.613], ["Zr", 7.623, 3.388, 31.57], ["Zr", 8.433, 6.949, 31.585], ["Si", 7.114, 11.112, 33.448], ["Si", 4.635, 0.287, 33.443], ["Si", 5.469, 3.902, 33.423], ["Si", 6.293, 7.502, 33.433], ["Si", 10.435, 12.203, 33.452], ["Si", 7.957, 1.391, 33.445], ["Si", 8.798, 4.983, 33.443], ["Si", 9.613, 8.579, 33.437], ["Zr", 5.417, 13.437, 33.427], ["Zr", 2.944, 2.612, 33.419], ["Zr", 3.771, 6.217, 33.414], ["Zr", 4.588, 9.816, 33.421], ["Si", 5.633, 0.562, 17.259], ["Si", 8.518, 11.092, 18.043], ["Si", 7.327, 7.534, 17.34], ["Si", 6.45, 4.072, 17.25], ["Si", 1.427, 3.391, 18.147], ["Si", 0.777, 0.467, 18.108], ["Si", 3.493, 12.085, 17.986], ["Si", 2.097, 6.333, 18.165], ["Zr", 4.055, 2.751, 17.261], ["Zr", 6.504, 13.423, 17.419], ["Zr", 5.649, 9.914, 17.501], ["Zr", 4.851, 6.619, 17.37], ["Si", 6.146, 2.271, 15.579], ["Si", 8.6, 13.145, 15.584], ["Si", 7.764, 9.439, 15.633], ["Si", 6.913, 5.868, 15.611], ["Si", 2.632, 1.155, 15.723], ["Si", 5.104, 11.982, 15.714], ["Si", 4.173, 8.529, 15.699], ["Si", 3.496, 4.858, 15.723], ["Zr", 3.389, 14.359, 15.595], ["Zr", 10.206, 10.842, 15.657], ["Zr", 1.71, 7.161, 15.606], ["Zr", 0.912, 3.542, 15.537], ["Si", 5.662, 0.45, 13.806], ["Si", 8.147, 11.3, 13.826], ["Si", 7.328, 7.712, 13.82], ["Si", 6.487, 4.097, 13.78], ["Si", 1.306, 1.526, 13.808], ["Si", 3.769, 12.364, 13.822], ["Si", 2.907, 8.813, 13.796], ["Si", 2.151, 5.171, 13.813], ["Zr", 3.964, 2.8, 13.818], ["Zr", 6.432, 13.614, 13.815], ["Zr", 5.612, 10.011, 13.824], ["Zr", 4.775, 6.435, 13.825], ["Si", 6.102, 2.269, 11.973], ["Si", 8.576, 13.098, 11.977], ["Si", 7.754, 9.489, 11.983], ["Si", 6.926, 5.878, 11.978], ["Si", 2.775, 1.173, 11.972], ["Si", 5.253, 11.999, 11.977], ["Si", 4.417, 8.41, 11.974], ["Si", 3.609, 4.796, 11.972], ["Zr", 3.363, 14.383, 11.993], ["Zr", 2.529, 10.787, 11.998], ["Zr", 1.704, 7.171, 12.0], ["Zr", 0.884, 3.558, 12.001]]}, "run_times": ["r²SCAN relaxation of a bulk crystal, in our DFT code (6 atoms): 40 s on 16 vCPUs (Intel Xeon).", "r²SCAN relaxation of a bulk crystal, in our DFT code (2 atoms): 5 s on 8 vCPUs (AMD EPYC).", "r²SCAN relaxation of the bulk crystals on their common plane lattice, in our DFT code (2 atoms): 299 s on 16 vCPUs (Intel Xeon).", "search for the stack's forms with the learned potentials PET-MAD-XS and PET-MAD, 4 runs (273 atoms): 1,254 to 4,368 s each on 16 vCPUs (AMD EPYC, Intel Xeon).", "r²SCAN relaxation of the stack, in our DFT code, 8 runs (267 to 273 atoms): 43 to 66 s each on one H100.", "r²SCAN single point of a strained bulk crystal, in our DFT code (6 atoms): 81 s on 16 vCPUs (AMD EPYC 9755).", "r²SCAN single point, in our DFT code, 3 runs (189 to 273 atoms): 86 to 120 s each on one H100.", "r²SCAN relaxation of one of the parted halves, in our DFT code (189 atoms): 29 s on one H100.", "PBEsol relaxation of a bulk crystal, in our DFT code (6 atoms): 52 s on 16 vCPUs (Intel Xeon).", "PBEsol single point, in our DFT code, 2 runs (189 to 273 atoms): 44 to 54 s each on one H100.", "RPBE relaxation of a bulk crystal, in our DFT code (6 atoms): 63 s on 16 vCPUs (Intel Xeon).", "RPBE single point, in our DFT code, 3 runs (84 to 273 atoms): 19 to 61 s each on one H100.", "r²SCAN relaxation of one of the parted halves, in our DFT code (84 atoms): 87 s on 16 vCPUs (AMD EPYC).", "r²SCAN single point, in our DFT code (84 atoms): 1,350 s on 16 vCPUs (Intel Xeon).", "PBEsol single point, in our DFT code (84 atoms): 417 s on 16 vCPUs (AMD EPYC).", "RPBE single point, in our DFT code, in which at least one calculation stopped for want of memory: 420 s on 16 vCPUs (AMD EPYC).", "r²SCAN transmission in our DFT code, 3 runs (393 atoms): 236 to 859 s each on one H100.", "PBEsol transmission in our DFT code, 2 runs (393 atoms): 187 to 743 s each on one H100.", "LAK transmission in our DFT code, 2 runs (393 atoms): 289 to 998 s each on one H100."]}